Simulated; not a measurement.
{"formula": "C8H8O3", "space_group": "P-1", "property": "band gap", "method": {"name": "HSE06, without phonons or spin–orbit coupling, but for the values that name the coupling", "program": "dft", "known_error": ""}, "notes": ["Coordinates of k are in the reciprocal axes of the conventional cell."], "values": {"band_gap_eV": 3.63, "gap_type": "indirect", "valence_top_at": "Γ", "conduction_bottom_at": "zone-boundary point k = (0, 0.5, 0)", "least_direct_gap_eV": 3.71, "least_direct_gap_at": "zone-boundary point k = (0, 0.5, 0)", "band_gap_with_spin_orbit_eV": 3.63}, "structure": {"cell": {"a": 3.707, "b": 7.051, "c": 12.921, "alpha": 99.71, "beta": 92.8, "gamma": 90.51}, "sites": [["C", "2i", 0.0242, 0.1873, 0.2147], ["C", "2i", 0.0271, 0.9683, 0.3407], ["C", "2i", 0.1333, 0.1727, 0.7344], ["C", "2i", 0.1088, 0.1509, 0.3174], ["C", "2i", 0.1384, 0.957, 0.8605], ["C", "2i", 0.2155, 0.1374, 0.8367], ["C", "2i", 0.2817, 0.299, 0.3958], ["C", "2i", 0.3759, 0.2945, 0.9189], ["H", "2i", 0.0958, 0.9396, 0.4189], ["H", "2i", 0.1948, 0.3129, 0.7151], ["H", "2i", 0.1991, 0.9255, 0.9387], ["H", "2i", 0.2189, 0.4385, 0.2476], ["H", "2i", 0.266, 0.4336, 0.9088], ["H", "2i", 0.3279, 0.2701, 0.9983], ["H", "2i", 0.3324, 0.6944, 0.088], ["H", "2i", 0.464, 0.3669, 0.5386], ["O", "2i", 0.0997, 0.3568, 0.1858], ["O", "2i", 0.3493, 0.2541, 0.4893], ["O", "2i", 0.361, 0.4623, 0.3763]], "relaxed_in": "r²SCAN+rVV10", "starting_structure": "a measured one from the Crystallography Open Database"}, "ground_state": {"method": "r²SCAN+rVV10", "program": "dft", "energy_above_hull_meV_per_atom": 148, "band_gap_eV": 2.89, "magnetic_order": "none"}, "notes_on_the_results": {"notes": ["Spin–orbit coupling doesn't change the gap in r²SCAN on this structure, and so is taken not to change HSE06's.", "The remaining notes are on the crystal's structure and ground state.", "Its volume ends 8% smaller than in the measured structure from which it began. The calculation leaves out thermal and zero-point expansion."]}, "run_times": {"this_property": ["HSE06 single point with band energies (38 atoms, 30 k-points, bands at 7 k-points): 39 s on 16 vCPUs (AMD EPYC).", "r²SCAN single point, 2 runs (38 atoms): 6 s (30 k-points) and 10 s (140 k-points) on 16 vCPUs (AMD EPYC).", "r²SCAN single point with band energies, 2 runs (38 atoms, 30 k-points): 9 s (bands at 44 k-points) and 12 s (bands at 140 k-points) on 16 vCPUs (AMD EPYC).", "r²SCAN+SOC single point with band energies (38 atoms, 30 k-points, with a search for the band edges over many further k-points): 18 s on 16 vCPUs (AMD EPYC).", "Together these used 25 vCPU-minutes.", "Of these, the runs added for a study of the band edges with spin–orbit coupling (methods run: r²SCAN, r²SCAN+SOC) used 15 vCPU-minutes.", "A calculation may also rest on runs that weren't added for it."]}}